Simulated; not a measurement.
{"formula": "Mo3S4", "space_group": "R-3", "property": "phonon-limited electrical resistivity", "method": {"name": "Harmonic phonons and their coupling to the electrons by linear response in r²SCAN, without spin–orbit coupling, and then the Boltzmann equation, whose result our own script scales to the converged plasma energy", "program": "dft", "known_error": "In our tests it gave 0.35 to 1.6 times the measured resistivities of 37 compounds, and typically 0.85 times."}, "notes": ["The mesh of phonons stands for a supercell 13 Å wide. The electrons' smearing of 0.4 eV, with which the phonons were calculated, can hide a weak charge-density wave. For the sums over the Fermi surface, the phonons and their coupling were interpolated onto a much denser mesh.", "The resistivity that is given without an axis is the inverse of the conductivity's mean over directions, the mean free path is a mean too, and the plasma energy a root mean square.", "In our tests on 20 superconductors, λ in r²SCAN was typically 1.5 times the value inferred from experiment."], "caution": "Some of these results are doubtful; see the notes after them.", "values": {"resistivity_300K_microohm_cm": 510, "resistivity_by_axis_300K_microohm_cm": {"a": 500, "c": 540}, "resistivity_rise_300K_percent_per_K": 0.36, "resistivity_77K_microohm_cm": 83, "resistivity_of_8nm_wire_along_best_of_three_axes_300K_microohm_cm": 550, "current_weighted_mean_free_path_300K_nm": 0.9, "drude_lifetime_300K_fs": 3.5, "electronic_thermal_conductivity_by_wiedemann_franz_300K_W_per_m_K": 1.4, "plasma_energy_eV": 1.7, "plasma_energy_by_axis_eV": {"a": 1.7, "c": 1.6}, "root_mean_square_fermi_speed_1e6_m_per_s": 0.18, "states_of_both_spins_at_fermi_level_per_eV_per_atom": 0.61, "electron_phonon_coupling_lambda": 1.32, "transport_electron_phonon_coupling": 1.35, "phonon_energy_below_which_half_of_the_transport_coupling_lies_meV": 15, "phonon_energy_below_which_half_of_the_resistivity_at_77K_lies_meV": 12}, "structure": {"cell": {"a": 9.243, "c": 10.955}, "sites": [["Mo", "18f", 0.0137, 0.1743, 0.3896], ["S", "6c", 0, 0, 0.2206], ["S", "18f", 0.019, 0.3785, 0.2476]], "relaxed_in": "r²SCAN", "starting_structure": "a measured one from the Crystallography Open Database"}, "ground_state": {"method": "r²SCAN", "program": "dft", "energy_above_hull_meV_per_atom": 51, "magnetic_order": "none"}, "notes_on_the_results": {"notes": ["The density of states is averaged over much less than 0.1 eV, and a mean over that range differs from it.", "In μΩ cm, the resistivity is 1207 times the transport coupling, λ_tr, over the square of the plasma energy in eV, times 0.95 for how fully 300 K excites the phonons, and times 0.91 for the rest: the current favours the states that scatter least, and the bands change within kT of the Fermi level. The rise with temperature and the value at 77 K are by Ziman's formula, which at 77 K lay 10 to 80% above the full Boltzmann equation in our tests.", "The mean free path is so short that a real crystal's resistivity would begin to saturate, below the value given. The wire is a square one along a, the best of three directions at right angles, whose walls scatter every electron diffusely. Wires in other directions may differ: in our two tests on cubic metals, they gave up to 7% more in NiAl, and about twice as much in ReO₃.", "The mean free path isn't scaled to the converged plasma energy, and its convergence with the mesh for the Fermi surface wasn't checked. With an eighth of the points on the mesh for the Fermi surface, the resistivity comes out 1% higher, and the wire's differs by 2%. The density of states on the mesh for the Fermi surface is 5% above the converged one, so λ is probably about as much too high. The figure that is given for the states at the Fermi level is the converged one, and not the mesh's. There were 2 runs, in which the phonons' mesh, the k-points and the Fermi surface's mesh stood for supercells of the following widths. At 13, 39 and 91 Å, the Fermi surface wasn't well resolved, and λ was 1.38. The run at 13, 39 and 129 Å gave this result. The phonons' own mesh wasn't refined.", "Its λ is over 1.3, and one so large is often overstated. In our test, three compounds with one got about two to four times the λ that measurements give. The resistivity rises with λ.", "The remaining notes are on the crystal's structure and ground state.", "Only estimates put some other structures of this formula higher, so one may still be lower. They rest on stored DFT results in the DFT code's r²SCAN+rVV10, shifted by a fit to the scale of the DFT code's r²SCAN. Only the shift depends on structures that a learned potential relaxed."]}, "run_times": {"this_property": ["r²SCAN single point, 2 runs (14 atoms): 5 s (54 k-points) and 10 s (324 k-points) on 4 vCPUs.", "r²SCAN relaxation (14 atoms, 128 k-points, 4 steps): 6 s on 16 vCPUs (AMD EPYC).", "r²SCAN DFPT electron–phonon coupling with its ground state, Boltzmann resistivity and Eliashberg equations, 2 runs (14 atoms, 6×6×6 k-mesh, 2×2×2 q-mesh): 65 min (20×20×20 fine k- and q-mesh) and 90 min (14×14×14 fine k- and q-mesh) on 60 vCPUs (AMD EPYC).", "Together these used 155 vCPU-hours."]}}